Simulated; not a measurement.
{"formula": "Sc4FeRh5", "space_group": "P4/mmm", "property": "magnetic moments under pressure", "method": {"name": "r²SCAN, from cells of slightly less and more volume with the shape and atoms relaxed, at 0 K", "program": "dft", "known_error": "In our tests of r²SCAN on three strongly magnetic metals, the net moment's fall with pressure was within 12% of the measured one in two of them, but three times too small in YFe₂, and in 29 crystals whose d ln m/d ln V was 1 or more, another meta-GGA found no magnetic order in half, and typically differed by a factor of two in the rest."}, "notes": ["The remaining notes are on the crystal's structure and ground state.", "r²SCAN puts the magnetic metals Cr, Fe and Co too low in energy beside many of their compounds, so one that has been made can seem unstable, most of all where that element is among its competing phases.", "r²SCAN can give a metal moments that are too large, or that the real one lacks, and can choose the wrong order."], "values": {"log_moment_slope_with_log_volume": 0.53, "hydrostatic_bulk_modulus_GPa": 157}, "structure": {"cell": {"a": 3.177, "c": 15.749}, "sites": [["Sc", "2g", 0, 0, 0.1916], ["Sc", "2g", 0, 0, 0.3971], ["Fe", "1a", 0, 0, 0], ["Rh", "1d", 0.5, 0.5, 0.5], ["Rh", "2h", 0.5, 0.5, 0.0894], ["Rh", "2h", 0.5, 0.5, 0.2949]], "relaxed_in": "r²SCAN", "starting_structure": "a calculated one from the Alexandria database"}, "ground_state": {"method": "r²SCAN", "program": "dft", "energy_above_hull_meV_per_atom": 28, "magnetic_order": "antiferromagnetic"}, "notes_on_the_results": {"notes": ["With 2% less and more volume (steps of 0.02 in ln V), and the shape and atoms relaxed, in the same magnetic order, the pressure changes by +3.27 and −2.99 GPa, which is a bulk modulus of 157 GPa. Each 1% of volume changes a by 0.33% and c by 0.34%.", "The integral of the spin density's size, which is 0.52 μB per atom, changes by −1.05% when squeezed and by +1.07% when stretched, so d ln m/d ln V is 0.53."]}, "run_times": {"this_property": ["r²SCAN relaxation in a fixed cell, 5 runs (20 atoms, 288 k-points, spin-polarised): from 71 s (1 step) to 2.9 min (3 steps) on 16 vCPUs (Intel Xeon), summing to 10 min."]}}